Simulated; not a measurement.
{"stack_from_the_bottom_up": "Mo(110) | about 28 O atoms per nm² | Ru(0001)", "subject": "The electrical resistance and the adhesion of a join that holds foreign atoms, such as an etch, a precursor or the air leaves, as at the floor of a via in a chip's wiring.", "series": ["Mo(110) | about 28 O atoms per nm² | another conductor (what changes is that conductor, and with it the match of the lattices)", "Ru(0001) | about 28 O atoms per nm² | another conductor (what changes is that conductor, and with it the match of the lattices)", "O between Mo(110) and Ru(0001) (what changes is its amount)"], "method": {"structure": "Plane-wave PAW r²SCAN in our DFT code, at 0 K, with a smooth cutoff centred on 540 eV and no spin–orbit coupling. The slab has 188 atoms and 97 Å², with vacuum beyond it and a dipole correction. Its crystals share one plane lattice, at which each bulk was relaxed along the normal. Each lead's outer planes keep that bulk's spacing, and the upper ones move as one block. The rest was relaxed with 10 k-points in the plane and 0.2 eV of Gaussian smearing, with spin. The candidate forms were ranked without spin, and only the lowest few were tried with it.", "search": "The learned potentials PET-MAD-XS and PET-MAD proposed forms, in 5,220 relaxations and short anneals. Those varied each crystal's translation and twin, the foreign atoms' places, and the number of each lead's atoms at its face (by whole formula units), which come from or go to its bulk. The first, independent searches ended 0.92, 1.02, 1.17 and 1.31 J/m² over PET-MAD's lowest, and others went on from their forms, so a lower one may well exist. r²SCAN relaxed 12 forms, and the lowest that kept both leads' crystals whole is given, whose start PET-MAD had put 0.03 J/m² over its own. The faces, their orientation and the repeat were chosen, and the foreign atoms were kept at the join and from forming a gas's molecules, so their loss wasn't tried.", "resistance": "Landauer transmission at zero bias between two semi-infinite perfect crystals, from plane-wave PAW DFT in our DFT code, in r²SCAN, PBEsol and LDA, all on one structure. The junction's potential comes from a slab of 348 atoms, with about 15 Å or more of each crystal, k-points that span 38 Å or more, a Gaussian smearing of 0.1 eV and no search for lower electronic states. Each crystal's potential comes from a bulk run of its own. The plane waves fade out smoothly around 540 eV in r²SCAN, 510 eV in PBEsol and 540 eV in LDA. The conductance per area, G, is averaged over the electrons' energies at 300 K, with the atoms at rest, and is summed over 50 inequivalent k-points in r²SCAN, on a fixed mesh of 12×8. With G₁ and G₂ the perfect crystals' ballistic conductances, the specific resistance is 1/G − (1/G₁ + 1/G₂)/2, a formula that takes the arriving electrons' directions to be randomised. G is both spins' sum, as if they mixed freely in the crystals. 1 fΩ m² is 10⁻¹⁵ Ω m².", "adhesion": "The work of separation is the least that was found for a cut at the join, with the foreign atoms free to take any place on either face, so a fast crack may need more. The leads' atoms only relax after each such move, though that can rebuild a face. None comes from or goes to the bulk on parting, so the faces keep any vacancies of the join. The potentials relaxed 943 partings, and r²SCAN their best 6. Those came from two independent searches, whose works differed by 0.10 J/m² (12.0%). They tried other places for the foreign atoms only in cuts that ran among them or within about a plane of the nearest, though then from any depth, and only relaxed the other cuts. Since that had left out the cut between the two conductors, two more searches tried other places there too, in 1,950 partings. r²SCAN relaxed 6 of those, and none was over 0.01 J/m² lower. Each half keeps the stack's plane lattice, and was shaken and relaxed by r²SCAN, with no other search for reconstructions. The energies are single points with 18 k-points and 0.15 eV of smearing, extrapolated to none, each with a search for lower electronic states, which tries other magnetic orders in r²SCAN only. PBEsol and RPBE use r²SCAN's structures, scaled evenly to their own mean volume of the two leads."}, "checks_and_errors": {"resistance": "This method missed its lab check. On sharp joins of 27 pairs of elemental metals, the main method differed from the resistances measured in cold, mostly sputtered multilayers by a factor of 1.8 on average, with 16 too high, and several off by over threefold. A magnet counted by a quarter of the sum of its two spins' resistances. Without the 4 pairs that mix most in those samples the mean factor was 1.6. Where two pairs' measurements differ by over 75%, it ordered them rightly 83% of the time. Through a layer of h-BN it was many orders of magnitude under the one measurement, whose transferred sheet may not have been in clean contact. We found no usable measurement for a conducting liner, a residue or a compound's join. As a second code, SIESTA with TBtrans repeated 88 of our smaller junctions in PBEsol, on the same structures and by the same formula. Of those, 53 had a liner or residue, and 81 were drawn at random. It gave no result on 2 more. It hadn't finished 2 more. Our DFT code's whole resistance differed from SIESTA's by a median 1.9%, and by at most 17%.", "adhesion": "Works of adhesion missed our lab check, on 12 similar pairs, nearly all with Cu. Clean cells at 0 K differed from the measurements, most of which were made hot, by 99% of their size on average (10 too high).", "our_tests_of_these_stacks": "In 12 stacks, longer leads with refined k-points moved the resistance by under 4%, but by 9% through graphene. In eight, denser k-points moved the work by under 1%. The structure is far less sure. Nearly tied forms have differed twofold in resistance. In ten such joins a repeat of 1.6 to 2 times the area, with nearly the same amount, changed the resistance by a median 11% and by up to 33%. It changed the work by a median 11% and by up to 43%, except that the weakest join's doubled. Those changes include any misses of the searches. In 12 drawn at random, a search of twice the effort from another seed ended over 0.01 J/m² lower twice and higher twice, by up to 0.09 J/m² (about 4% of a typical work). ", "limits": "A join with foreign atoms is in the lowest form that was found with the conductors' faces free to rearrange, and not as a process would leave it. Leads of one conductor are aligned or twinned, so their clean join has no ordinary grain boundary and little or no resistance, whereas two conductors' has its own. The repeat is too small for wide islands. Semilocal functionals can make an oxide or a halide conduct too well."}, "layers_in_r²SCAN": {"lower Mo": {"crystal": "bcc", "surface_cells": 14, "principal_strains_in_the_plane_percent": [-0.3, -1.3], "strain_along_the_normal_percent": 0.8}, "O": {"atoms": {"O": 28}, "atoms_per_nm2": 29.0, "range_of_their_heights_A": 4.96}, "upper Ru": {"crystal": "hcp", "surface_cells": 15, "principal_strains_in_the_plane_percent": [1.4, 0.3], "strain_along_the_normal_percent": -0.5, "least_angle_between_its_closest_rows_and_those_of_the_crystal_below_deg": 11}, "atoms_added_to_the_lower_and_the_upper_lead's_perfect_face": [14, 1]}, "resistance": {"by_method": {"r²SCAN": {"specific_resistance_fOhm_m2": 16.7, "conductance_per_fOhm_m2": 0.05727, "perfect_crystal's_ballistic_conductance_per_fOhm_m2": {"lower Mo": 1.18, "upper Ru": 1.67}, "percent_of_channels_reflected": {"lower Mo": 95.1, "upper Ru": 96.6}, "percent_that_must_reflect_for_want_of_a_channel_at_the_same_wavevector_of_this_cell": {"lower Mo": 0.0, "upper Ru": 29.0}, "specific_resistance_by_spin_fOhm_m2": {"up": 34.6, "down": 32.3}, "change_in_the_resistance_on_every_other_k_point_percent": -2.1}, "PBEsol": {"specific_resistance_fOhm_m2": 7.44, "conductance_per_fOhm_m2": 0.1227, "perfect_crystal's_ballistic_conductance_per_fOhm_m2": {"lower Mo": 1.22, "upper Ru": 1.66}, "percent_of_channels_reflected": {"lower Mo": 89.9, "upper Ru": 92.6}, "percent_that_must_reflect_for_want_of_a_channel_at_the_same_wavevector_of_this_cell": {"lower Mo": 0.0, "upper Ru": 26.0}, "specific_resistance_by_spin_fOhm_m2": {"up": 15.2, "down": 14.5}, "change_in_the_resistance_on_every_other_k_point_percent": -1.5}, "LDA": {"specific_resistance_fOhm_m2": 6.29, "conductance_per_fOhm_m2": 0.143, "perfect_crystal's_ballistic_conductance_per_fOhm_m2": {"lower Mo": 1.24, "upper Ru": 1.66}, "percent_of_channels_reflected": {"lower Mo": 88.4, "upper Ru": 91.4}, "percent_that_must_reflect_for_want_of_a_channel_at_the_same_wavevector_of_this_cell": {"lower Mo": 0.0, "upper Ru": 26.0}, "specific_resistance_by_spin_fOhm_m2": {"up": 12.6, "down": 12.6}, "change_in_the_resistance_on_every_other_k_point_percent": -1.2}}, "range_across_methods_as_percent_of_their_mean": 102.9, "what_it_adds_to_a_via_of_10_by_10_nm_in_r²SCAN_ohm": 167, "spin": "r²SCAN's resistance is with spin, and with moments of up to 1.5 μB at or near the join. Without spin the same structure has 7.38 fΩ m² (56% less). PBEsol kept moments too, so the value without spin needn't be the truer one.", "r²SCAN_without_spin": {"specific_resistance_fOhm_m2": 7.38, "conductance_per_fOhm_m2": 0.1234, "perfect_crystal's_ballistic_conductance_per_fOhm_m2": {"lower Mo": 1.18, "upper Ru": 1.67}, "percent_of_channels_reflected": {"lower Mo": 89.5, "upper Ru": 92.6}, "percent_that_must_reflect_for_want_of_a_channel_at_the_same_wavevector_of_this_cell": {"lower Mo": 0.0, "upper Ru": 29.0}, "change_in_the_resistance_on_every_other_k_point_percent": -1.7}}, "adhesion": {"the weakest cut": {"work_of_separation_J_m2": {"r²SCAN": 0.84, "PBEsol": 0.64, "RPBE": -0.06}, "O_atoms_on_each_half": {"lower": 13, "upper": 15}, "outer_layers_of_each_relaxed_half_ending_at_its_face": {"lower": "12 Mo / 11 O / 1 Mo / 1 O", "upper": "14 Mo + 1 Ru / 13 O / 1 Mo / 2 O"}, "work_functions_of_the_parted_faces_in_r²SCAN_eV": {"lower half": 5.58, "upper half": 6.4}}}, "other_low_forms": [{"r²SCAN_energy_over_the_given_form_J_m2": 0.063, "atoms_added_to_the_lower_and_the_upper_lead's_perfect_face": [12, 1], "r²SCAN_specific_resistance_fOhm_m2": 19.5}, {"r²SCAN_energy_over_the_given_form_J_m2": 0.067, "atoms_added_to_the_lower_and_the_upper_lead's_perfect_face": [12, 1], "r²SCAN_specific_resistance_fOhm_m2": 18.7}], "with_copper_for_comparison": {"Cu(111) | about 28 O atoms per nm² | Cu(111)": {"specific_resistance_fOhm_m2": {"r²SCAN": 71.8, "PBEsol": 53.6, "LAK": 84.1}, "work_of_separation_J_m2": {"r²SCAN": 1.22, "PBEsol": 1.03, "RPBE": 0.43}, "notes": ["On parting, 21 Cu of the leads moved by over 1 Å (up to 3.6), and the work includes whatever that rebuilding gains."]}}, "bonds_and_charges_in_r²SCAN": {"O": {"its_atoms": {"O": {"atoms": 28, "mean_bader_charge_e": -1.11, "mean_hirshfeld_moment_muB": 0.0}}, "their_neighbours": {"O-O": {"shortest_A": 2.5}, "O-Mo": {"shortest_A": 1.87, "within_2.53_A": {"for_each_atom": 3.6, "mean_A": 2.08}}, "O-Ru": {"shortest_A": 2.07, "within_2.53_A": {"for_each_atom": 0.1, "mean_A": 2.1}}}, "the_leads'_atoms_within_its_range_of_heights": {"Mo": {"atoms": 14, "mean_bader_charge_e": 1.18, "mean_hirshfeld_moment_muB": -0.03}}, "the_leads'_atoms_that_it_touches_beyond_that_range": {"Mo": {"atoms": 20, "mean_bader_charge_e": 0.88, "mean_hirshfeld_moment_muB": 0.0}, "Ru": {"atoms": 1, "mean_bader_charge_e": 0.01, "mean_hirshfeld_moment_muB": 0.0}}}, "the leads' deeper relaxed planes": {"lower Mo": {"Mo": {"atoms": 22, "mean_bader_charge_e": 0.03, "mean_hirshfeld_moment_muB": 0.0}}, "upper Ru": {"Ru": {"atoms": 30, "mean_bader_charge_e": 0.0, "mean_hirshfeld_moment_muB": 0.0}}}, "net_bader_charge_e_per_nm2": {"O": -32.0}}, "notes": ["From the bottom up, the repeat's layers of atoms around the O are 14 Mo / 14 Mo / 3 O / 10 Mo / 11 O + 4 Mo (over 1.4 Å) / 14 O / 14 Mo + 1 Ru / 15 Ru, with 2.3, 1.2, 1.0, 1.5, 2.3, 1.3 and 2.2 Å between their mean heights. The plane there that the fewest bonds between the leads' atoms cross has 5% as many as in the lower crystal, counting a bond as fading from 2.77 to 3.1 Å.", "On parting, 2 Mo of the leads moved by over 1 Å (up to 2.5), and the work includes whatever that rebuilding gains.", "A small or negative work, as in RPBE, is unsure, since these methods have no long-range dispersion and only r²SCAN relaxed the gap. A negative one can mean that the rearranged halves lie lower, or that the faces repel at that gap in that method.", "In PBEsol and LDA: some or all of the moments that the run started with faded.", "The largest moment between the leads is 1.5 μB in r²SCAN, 0.6 μB in PBEsol and 0.0 μB in LDA.", "r²SCAN found moments of up to 1.5 μB in the stack, counting the slab's far faces.", "PBEsol found moments of up to 0.5 μB in the stack, counting the slab's far faces.", "RPBE found moments of up to 1.1 μB in the stack, counting the slab's far faces."], "structure": {"about": "The relaxed slab. Its first 28 atoms and its next 30 are perfect crystal, which the lower and the upper lead continue.", "cell_A": [[8.1495, 0.0, 0.0], [1.434, 11.8579, 0.0], [0.0, 0.0, 39.0]], "atoms_A": [["Mo", 6.026, 1.694, 8.745], ["Mo", 6.915, 4.235, 8.745], ["Mo", 7.805, 6.776, 8.745], ["Mo", 8.694, 9.317, 8.745], ["Mo", 0.0, 0.0, 8.745], ["Mo", 0.889, 2.541, 8.745], ["Mo", 1.779, 5.082, 8.745], ["Mo", 2.668, 7.623, 8.745], ["Mo", 3.558, 10.164, 8.745], ["Mo", 3.013, 0.847, 8.745], ["Mo", 3.902, 3.388, 8.745], ["Mo", 4.792, 5.929, 8.745], ["Mo", 5.681, 8.47, 8.745], ["Mo", 6.571, 11.011, 8.745], ["Mo", 7.532, 2.117, 6.5], ["Mo", 8.422, 4.658, 6.5], ["Mo", 1.162, 7.199, 6.5], ["Mo", 2.051, 9.74, 6.5], ["Mo", 1.506, 0.423, 6.5], ["Mo", 2.396, 2.964, 6.5], ["Mo", 3.285, 5.505, 6.5], ["Mo", 4.175, 8.046, 6.5], ["Mo", 5.064, 10.587, 6.5], ["Mo", 4.519, 1.27, 6.5], ["Mo", 5.409, 3.811, 6.5], ["Mo", 6.298, 6.352, 6.5], ["Mo", 7.188, 8.893, 6.5], ["Mo", 8.077, 11.434, 6.5], ["Ru", 8.512, 5.97, 29.099], ["Ru", 3.079, 5.97, 29.099], ["Ru", 5.796, 5.97, 29.099], ["Ru", 7.139, 3.598, 29.099], ["Ru", 1.706, 3.598, 29.099], ["Ru", 4.423, 3.598, 29.099], ["Ru", 5.766, 1.227, 29.099], ["Ru", 0.333, 1.227, 29.099], ["Ru", 3.049, 1.227, 29.099], ["Ru", 5.826, 10.713, 29.099], ["Ru", 8.543, 10.713, 29.099], ["Ru", 3.11, 10.713, 29.099], ["Ru", 4.453, 8.342, 29.099], ["Ru", 7.169, 8.342, 29.099], ["Ru", 1.736, 8.342, 29.099], ["Ru", 1.724, 6.763, 31.22], ["Ru", 4.44, 6.763, 31.22], ["Ru", 7.157, 6.763, 31.22], ["Ru", 8.5, 4.392, 31.22], ["Ru", 3.067, 4.392, 31.22], ["Ru", 5.783, 4.392, 31.22], ["Ru", 7.127, 2.02, 31.22], ["Ru", 1.694, 2.02, 31.22], ["Ru", 4.41, 2.02, 31.22], ["Ru", 7.187, 11.507, 31.22], ["Ru", 1.754, 11.507, 31.22], ["Ru", 4.471, 11.507, 31.22], ["Ru", 5.814, 9.135, 31.22], ["Ru", 8.53, 9.135, 31.22], ["Ru", 3.097, 9.135, 31.22], ["Mo", 1.441, 0.144, 15.529], ["Mo", 2.414, 3.033, 15.513], ["Mo", 3.067, 1.232, 20.485], ["Mo", 4.137, 8.436, 17.713], ["Mo", 5.291, 10.273, 15.467], ["Mo", 4.473, 1.196, 15.466], ["Mo", 5.478, 3.822, 15.426], ["Mo", 8.485, 5.987, 20.466], ["Mo", 7.406, 8.374, 15.435], ["Mo", 8.089, 11.115, 15.461], ["Mo", 7.452, 2.107, 15.487], ["Mo", 8.401, 4.742, 15.413], ["Mo", 3.22, 6.019, 17.622], ["Mo", 2.033, 9.305, 15.388], ["Mo", 3.015, 0.804, 13.259], ["Mo", 3.944, 3.321, 13.295], ["Mo", 4.852, 5.814, 13.288], ["Mo", 5.674, 8.5, 13.188], ["Mo", 6.587, 10.985, 13.218], ["Mo", 6.065, 1.631, 13.282], ["Mo", 6.946, 4.148, 13.247], ["Mo", 7.768, 6.673, 13.243], ["Mo", 8.675, 9.234, 13.216], ["Mo", 1.448, 11.8, 13.269], ["Mo", 0.947, 2.507, 13.342], ["Mo", 1.853, 5.12, 13.243], ["Mo", 2.675, 7.681, 13.21], ["Mo", 3.552, 10.25, 13.163], ["Mo", 4.515, 1.268, 10.987], ["Mo", 5.422, 3.791, 11.0], ["Mo", 6.3, 6.328, 11.003], ["Mo", 7.178, 8.877, 10.985], ["Mo", 8.074, 11.438, 10.978], ["Mo", 7.539, 2.105, 11.008], ["Mo", 8.443, 4.63, 10.991], ["Mo", 1.164, 7.183, 10.98], ["Mo", 2.026, 9.747, 10.957], ["Mo", 1.494, 0.449, 10.985], ["Mo", 2.402, 2.954, 11.023], ["Mo", 3.301, 5.481, 11.013], ["Mo", 4.164, 8.044, 10.992], ["Mo", 5.057, 10.601, 10.959], ["Ru", 4.441, 6.75, 22.726], ["Ru", 7.16, 6.77, 22.68], ["Ru", 8.511, 4.398, 22.659], ["Ru", 3.064, 4.377, 22.657], ["Ru", 5.778, 4.387, 22.677], ["Ru", 7.142, 2.03, 22.715], ["Ru", 1.707, 2.04, 22.656], ["Ru", 4.402, 2.041, 22.699], ["Ru", 7.199, 11.486, 22.735], ["Ru", 1.752, 11.503, 22.7], ["Ru", 4.483, 11.519, 22.682], ["Ru", 8.513, 9.112, 22.692], ["Ru", 3.077, 9.127, 22.721], ["Ru", 8.505, 5.967, 24.861], ["Ru", 3.074, 5.96, 24.886], ["Ru", 5.807, 5.967, 24.881], ["Ru", 7.143, 3.605, 24.881], ["Ru", 1.707, 3.601, 24.872], ["Ru", 4.423, 3.602, 24.882], ["Ru", 5.767, 1.23, 24.891], ["Ru", 0.341, 1.228, 24.878], ["Ru", 3.05, 1.231, 24.876], ["Ru", 5.821, 10.706, 24.869], ["Ru", 8.55, 10.7, 24.888], ["Ru", 3.116, 10.717, 24.878], ["Ru", 4.455, 8.344, 24.884], ["Ru", 7.169, 8.331, 24.921], ["Ru", 1.729, 8.341, 24.885], ["Ru", 1.724, 6.76, 26.991], ["Ru", 4.435, 6.759, 26.988], ["Ru", 7.155, 6.758, 26.994], ["Ru", 8.501, 4.393, 26.982], ["Ru", 3.065, 4.389, 26.985], ["Ru", 5.783, 4.39, 26.987], ["Ru", 7.128, 2.021, 26.985], ["Ru", 1.694, 2.023, 26.981], ["Ru", 4.408, 2.021, 26.986], ["Ru", 7.186, 11.509, 26.987], ["Ru", 1.753, 11.508, 26.984], ["Ru", 4.472, 11.507, 26.984], ["Ru", 5.812, 9.135, 26.993], ["Ru", 8.53, 9.133, 26.989], ["Ru", 3.095, 9.136, 26.987], ["O", 1.686, 2.008, 19.246], ["Mo", 5.774, 1.209, 20.654], ["O", 7.253, 11.521, 19.238], ["O", 3.994, 8.832, 14.544], ["O", 4.45, 6.83, 19.12], ["O", 3.174, 6.178, 14.386], ["O", 4.48, 11.485, 19.3], ["O", 3.55, 10.296, 16.635], ["O", 8.384, 4.447, 19.091], ["O", 5.826, 4.43, 19.234], ["Mo", 5.802, 5.992, 20.556], ["Mo", 4.427, 3.595, 20.463], ["Mo", 3.071, 5.98, 20.574], ["O", 6.524, 3.075, 17.111], ["Mo", 0.366, 1.217, 20.546], ["O", 7.772, 0.518, 16.75], ["O", 3.12, 4.485, 19.118], ["Mo", 3.121, 10.713, 20.565], ["O", 8.603, 9.494, 16.602], ["Mo", 5.832, 10.683, 20.534], ["O", 6.122, 7.027, 14.493], ["O", 1.73, 11.447, 19.346], ["O", 7.792, 6.372, 16.537], ["O", 2.069, 4.756, 16.4], ["O", 4.526, 1.953, 19.15], ["Mo", 7.155, 3.607, 20.54], ["O", 7.112, 1.973, 19.281], ["O", 4.996, 5.278, 16.825], ["O", 5.725, 9.128, 19.263], ["O", 7.112, 6.704, 19.152], ["O", 3.075, 9.103, 19.271], ["O", 2.718, 1.404, 16.526], ["O", 6.386, 11.5, 16.719], ["Mo", 8.554, 10.652, 20.572], ["Mo", 1.699, 3.625, 20.416], ["Ru", 7.17, 8.331, 20.513], ["O", 5.71, 8.64, 16.649], ["Ru", 1.713, 6.765, 22.692], ["O", 1.76, 6.763, 19.166], ["Mo", 1.678, 8.327, 20.554], ["Ru", 5.833, 9.131, 22.712], ["O", 2.725, 7.756, 16.634], ["Mo", 5.976, 1.161, 17.772], ["Mo", 4.458, 8.343, 20.665], ["Mo", 6.849, 5.104, 17.536]]}, "run_times": ["r²SCAN relaxation of a bulk crystal, in our DFT code, 2 runs (1 to 2 atoms): 4 to 13 s each on 8 vCPUs (AMD EPYC).", "r²SCAN relaxation of the bulk crystals on their common plane lattice, in our DFT code (2 atoms): 76 s on 8 vCPUs (AMD EPYC).", "search for the stack's forms with the learned potentials PET-MAD-XS and PET-MAD, 13 runs (182 to 188 atoms): 2,246 to 11,040 s each on 16 vCPUs (AMD EPYC, Intel Xeon).", "r²SCAN relaxation of the stack, in our DFT code, 15 runs (185 to 188 atoms): 37 to 269 s each on one H200.", "r²SCAN single point of a strained bulk crystal, in our DFT code, 2 runs (1 to 2 atoms): 60 to 63 s each on 8 vCPUs (AMD EPYC).", "r²SCAN single point, in our DFT code, 8 runs (82 to 188 atoms): 62 to 297 s each on one H200.", "search for the weakest cut with the learned potentials PET-MAD-XS and PET-MAD, 4 runs (188 atoms): 698 to 1,997 s each on 16 vCPUs (AMD EPYC).", "r²SCAN relaxation of one of the parted halves, in our DFT code, 12 runs (82 to 106 atoms): 16 to 29 s each on one H200.", "r²SCAN relaxation of one of the parted halves, in our DFT code, 6 runs (109 to 112 atoms): 27 to 43 s each on one H100.", "r²SCAN relaxation of one of the parted halves, in our DFT code, 6 runs (76 to 79 atoms): 564 to 1,070 s each on 16 vCPUs (Intel Xeon).", "PBEsol relaxation of a bulk crystal, in our DFT code (1 atoms): 7 s on 8 vCPUs (AMD EPYC).", "PBEsol relaxation of a bulk crystal, in our DFT code (2 atoms): 8 s on 16 vCPUs (AMD EPYC).", "PBEsol single point, in our DFT code, 3 runs (82 to 188 atoms): 33 to 73 s each on one H200.", "RPBE relaxation of a bulk crystal, in our DFT code (1 atoms): 6 s on 8 vCPUs (AMD EPYC).", "RPBE relaxation of a bulk crystal, in our DFT code (2 atoms): 6 s on 16 vCPUs (AMD EPYC).", "RPBE single point, in our DFT code, 3 runs (82 to 188 atoms): 38 to 73 s each on one H200.", "r²SCAN transmission in our DFT code, 3 runs (346 to 348 atoms): 541 to 624 s each on one H200.", "PBEsol transmission in our DFT code (348 atoms): 478 s on one H200.", "LDA transmission in our DFT code (348 atoms): 538 s on one H200.", "r²SCAN transmission in our DFT code (348 atoms): 271 s on one H100."]}